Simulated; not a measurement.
{"formula": "Sr2In2O5", "space_group": "C2/m", "property": "point defect", "of": {"defect": "interstitial H"}, "method": {"name": "HSE06 supercell at one k-point, with the atoms held where r²SCAN left them after a search in PBEsol, and corrected for its size", "program": "VASP 6.6.1, with our DFT code for the band gap and the permittivities, and pydefect 0.10.1 for the correction", "known_error": "Hydrogen's levels were 0.09 eV from measured ones on average in eight semiconductors, though in wide gaps it came out deep where a shallow state is also seen."}, "notes": ["Charges from +1 to −1 were calculated, in a supercell of 72 atoms whose images lie 10.6 Å apart. There, at one mean-value k-point, away from Γ, VASP relaxed eleven defect structures with PBEsol, and then, with r²SCAN, the best at each charge that the defect held. A relaxation stops, often at its first step in the second functional, once it is predicted to gain under 4 meV more in the first or 8 meV in the second, and that gain is counted. One that runs out of steps may have up to 50 meV left. The size correction (after Kumagai and Oba) uses a static permittivity of 10.8 to 18.6 by axis.", "Only its likeliest places were calculated, so a lower one may have been missed. Only the nearest neighbours are listed, so longer bonds may be left out.", "The remaining notes are on the crystal's structure and ground state.", "The gap of an oxide of Zn, Cd, In or tetravalent Sn in r²SCAN is often half the real one."], "caution": "Some of these results are doubtful; see the notes after them.", "values": {"host_band_gap_eV": 3.03, "stable_charges": [1, 0], "transition_levels": [{"charges": "+1/0", "above_valence_band_eV": 3.01, "below_conduction_band_eV": 0.02, "kind": "shallow donor"}]}, "structure": {"cell": {"a": 11.621, "b": 4.124, "c": 6.694, "beta": 123.84}, "sites": [["Sr", "4i", 0.3756, 0, 0.7252], ["In", "4i", 0.1117, 0, 0.8079], ["O", "2a", 0, 0, 0], ["O", "4i", 0.122, 0, 0.4998], ["O", "4i", 0.3497, 0, 0.0836]], "relaxed_in": "r²SCAN", "starting_structure": "a calculated one from the Alexandria database"}, "ground_state": {"method": "r²SCAN", "program": "our DFT code", "energy_above_hull_meV_per_atom": 87, "magnetic_order": "none"}, "notes_on_the_results": {"notes": ["VASP then ran HSE06 on two of the defect's structures and on the perfect cell, with the atoms held. Those are the states that were stable in r²SCAN or might become so, and the hybrid hasn't tested any other charge. The valence-band top is the perfect cell's highest level, moved by r²SCAN's step from its k-point to the true top, and the gap of 3.0 eV is HSE06's by our DFT code.", "As the Fermi level rises through the gap, the defect's charge goes from +1 to 0. (+1/0) is shallow: no deeper state of its electron was found, and a hydrogen-like model with a calculated band mass of 0.3 free-electron masses binds it by roughly 0.022 eV. No negative state was found to be stable in the gap.", "Counting from the valence-band top, the study from r²SCAN's energies, in the same gap, has (+1/0) shallow, about 0.022 eV from the conduction-band bottom by a hydrogen-like model.", "At a charge of +1, it has 1 O at 0.99 Å.", "In HSE06 some of the charge is in a band at a charge of 0, so that state is left out.", "These further numbers aren't settled. A state at a charge of 0 isn't counted, since some of the charge is in a band. If it is counted, then by HSE06's own states, at +1 and 0, (+1/0) lies 0.46 eV inside the conduction band. The energy of so spread an electron depends on the cell. At its one k-point, the perfect crystal's lowest empty level lies 0.76 eV above the conduction-band bottom, and the electron gains up to 0.12 eV by exchange with itself.", "A shallow level's depth isn't the hybrid's own, since the model takes its mass and permittivity from the study in r²SCAN. HSE06 often makes so wide a gap too narrow, by a few tenths of an eV or, in the widest, by over 2 eV, so levels may lie further from one edge or both than is given, and one just inside the true gap may be missed.", "The remaining notes are on the crystal's structure and ground state.", "Another structure of this formula, a measured one (COD 2002271) in space group Ima2, lies 41 meV per atom below the crystal."]}, "run_times": {"this_property": ["Our DFT code, r²SCAN single point (9 atoms, 72 k-points): 4 s on 4 vCPUs (AMD EPYC).", "Our DFT code, HSE06 single point with band energies (9 atoms, 72 k-points, bands at 3 k-points): 80 s on 16 vCPUs (Intel Xeon).", "Our DFT code, r²SCAN single point with band energies (9 atoms, 135 k-points, bands at 4 k-points): 4 s on 4 vCPUs (AMD EPYC).", "Our DFT code, r²SCAN DFPT Γ-point phonons, permittivity and Born charges with their ground state (9 atoms, 120 k-points, further k-points of its own for the field's response): 32 s on 16 vCPUs (AMD EPYC).", "pydefect, finite-size charge corrections, 13 runs: 2 to 3 s each on 4 vCPUs (AMD EPYC), summing to 28 s.", "Its runs, timed or not, include those on the perfect crystal, and the semilocal search for the defect's structures."]}}